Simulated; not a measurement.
{"formula": "SrScAs", "space_group": "P4/nmm", "property": "a calculation that gave no result", "of": {"calculation": "the spins' linear response", "settings": {"transition": "Curie", "functional": "r2SCAN"}}, "method": {"name": "the spins' linear response, for the crystal as relaxed in r²SCAN+rVV10", "program": "dft"}, "notes": ["The remaining notes are on the crystal's structure and ground state.", "r²SCAN+rVV10 can give a metal moments that are too large, or that the real one lacks, and can choose the wrong order."], "structure": {"origin_choice": 2, "cell": {"a": 4.257, "c": 9.709}, "sites": [["Sr", "2c", 0.25, 0.25, 0.3183], ["Sc", "2a", 0.75, 0.25, 0], ["As", "2c", 0.25, 0.25, 0.8144]], "relaxed_in": "r²SCAN+rVV10", "starting_structure": "a calculated one from the Alexandria database"}, "ground_state": {"method": "r²SCAN+rVV10", "program": "dft", "energy_above_hull_meV_per_atom": 86, "magnetic_order": "ferromagnetic"}, "notes_on_the_results": {"notes": ["The calculation in r²SCAN gave no ordering temperature. The response couldn't be completed, as happens where a moment dies on the finer mesh or the state is unstable, so there are no values."]}, "run_times": {"this_calculation": ["r²SCAN single point (6 atoms, 100 k-points, spin-polarised, light settings): 22 s on 4 vCPUs (Intel Xeon).", "r²SCAN single point with exchange couplings, stopped by an error (6 atoms, 486 k-points, spin-polarised): 3.8 min on 16 vCPUs (Intel Xeon).", "Together these used 62 vCPU-minutes."]}}